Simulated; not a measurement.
{"formula": "Ti2FeNiPd2Al2", "space_group": "P-4m2", "property": "electric field gradients and quadrupole couplings", "method": {"name": "r²SCAN", "program": "our DFT code", "known_error": "In our tests on 74 crystals, none a known magnet or with a U, 83 quadrupole couplings lay typically 10% from the measured ones, but small ones can be far off, and in four salts with nearly degenerate d orbitals Fe's Mössbauer splittings were mostly 1.6 to 3 times too large."}, "notes": ["The gradients are for atoms at rest. Vzz is the tensor's principal value of largest size. A coupling is the size of eQVzz/h, for the isotope's tabulated quadrupole moment Q (Stone, IAEA, INDC(NDS)-0833, 2021). A site's number counts its element's sites in the structure's order.", "The gradients are those of the magnetic state, whose order, uneven filling of the orbitals or slight distortion can give a site a gradient or an asymmetry that the structure's symmetry forbids. Where it makes a site's atoms differ, the largest is given. An NQR line leaves out the hyperfine field of that order, which would split it.", "The remaining notes are on the crystal's structure and ground state.", "r²SCAN puts the magnetic metals Cr, Fe and Co too low in energy beside many of their compounds, so one that has been made can seem unstable, most of all where that element is among its competing phases.", "r²SCAN can give a metal moments that are too large, or that the real one lacks, and can choose the wrong order."], "caution": "Some of these results are doubtful; see the notes after them.", "values": {"sites": {"Ti": {"Vzz_1e21_V_per_m2": -0.77, "asymmetry": 0.87, "isotope": "49Ti", "quadrupole_coupling_size_MHz": 4.58, "highest_NQR_line_MHz": 0.901}, "Fe": {"Vzz_1e21_V_per_m2": -0.09, "asymmetry": 0.0}, "Ni": {"Vzz_1e21_V_per_m2": null}, "Pd1": {"Vzz_1e21_V_per_m2": 1.71, "asymmetry": 0.0, "isotope": "105Pd", "quadrupole_coupling_size_MHz": 27.2, "highest_NQR_line_MHz": 8.17}, "Pd2": {"Vzz_1e21_V_per_m2": -1.61, "asymmetry": 0.0, "isotope": "105Pd", "quadrupole_coupling_size_MHz": 25.6, "highest_NQR_line_MHz": 7.69}, "Al": {"Vzz_1e21_V_per_m2": -0.29, "asymmetry": 0.82, "Vzz_axis": "at right angles to c", "isotope": "27Al", "quadrupole_coupling_size_MHz": 1.03, "highest_NQR_line_MHz": 0.281}}}, "structure": {"cell": {"a": 4.272, "c": 6.067}, "sites": [["Ti", "2g", 0, 0.5, 0.2493], ["Fe", "1a", 0, 0, 0], ["Ni", "1c", 0.5, 0.5, 0.5], ["Pd", "1b", 0.5, 0.5, 0], ["Pd", "1d", 0, 0, 0.5], ["Al", "2g", 0, 0.5, 0.7501]], "relaxed_in": "r²SCAN", "starting_structure": "a calculated one from the Open Quantum Materials Database"}, "ground_state": {"method": "r²SCAN", "program": "our DFT code", "energy_above_hull_meV_per_atom": 26, "magnetic_order": "antiferromagnetic"}, "notes_on_the_results": {"notes": ["In 10²¹ V/m², Vzz comes out as +0.11 (asymmetry 0.00) at Ni. That isn't given as a value, since it changes much with the k-points.", "By Löwdin's projections, Al's p orbital along the axis of Vzz holds 0.92 electrons, and the two across it 0.92 each on average. These counts move charge from anions to cations, so they compare only between sites with like neighbours, and to about 0.03 electron. In our tests an imbalance of under 0.2 electron followed the gradient poorly.", "The gradient at Pd1 and Pd2 is what is left of large parts that cancel. In our repeats of gradients over 0.3 × 10²¹ V/m² that passed our other checks, our DFT code's and VASP's sizes differed by over a quarter at 3 of 36 sites of Pd and 12 of 55 of Pt.", "At Ti, Fe, Pd1 and Pd2, a coarser mesh of k-points may change the gradient by up to a quarter, or by 0.04 × 10²¹ V/m² where it is small.", "Where the asymmetry is near 1, Vzz's sign and axis say little."]}, "run_times": {"this_property": ["Our DFT code, r²SCAN single point with electric field gradients, 2 runs (16 atoms, spin-polarised): 53 s (392 k-points) and 90 s (864 k-points) on 16 vCPUs (AMD EPYC).", "Our DFT code, r²SCAN single point (16 atoms, 392 k-points, spin-polarised): 62 s on 16 vCPUs (AMD EPYC).", "Together these used 55 vCPU-minutes."]}}